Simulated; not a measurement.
{"material": "amorphous Si₅₉H₃₂N₉ at 2.355 g/cm³", "family": "covalent amorphous films", "design": {"base": "Si", "second": "H", "second_percent": 32, "third": "N", "third_percent": 9, "fourth": null, "fourth_percent": 0, "packing": 105}, "nominal_atomic_percent": {"H": 32.0, "N": 9.0, "Si": 59.0}, "method": "One cell of this glass, which learned potentials quenched from the melt and DFT then relaxed. One cell's values scatter about the glass's. Springs hindered gas molecules from forming while it was hot, and where there is Si they also hinder any O from bonding to C or H. The density is an input. So fast a quench leaves far more dangling bonds than a real film has, and the composition may really crystallise or unmix. VASP then calculated the cells in r²SCAN+rVV10 at one k-point, without spin. A cell counts as relaxed if no force is over 0.15 eV/Å. A learned potential proposes how the ions follow a strain or a field, and directions in which it slides are pinned. That can leave one cell's modulus a fifth too high. The moduli are Voigt's averages, an upper bound. Neighbours are counted within 0.4 Å of the sum of their covalent radii but not across four-membered rings, and their means are over the atoms other than hydrogen. The mean bond length averages each kind of bond's median, and leaves out bonds to hydrogen. The formation energy is from the elements' crystals and molecules, whose runs had their own cutoff and k-meshes, with no correction. The electrons' responses are plain r²SCAN's. The spectrum is of independent electrons on a finer mesh, with the empty bands raised by HSE06's shift. The index is at 633 nm, from ε∞ in a finite field, with that spectrum's dispersion. A defect's absorption can pull a cell's index below √ε∞.", "check_against_measurements": {"summary": "Against measurements on deposited films, at their measured densities, this method's mean error, and its root-mean-square error in a change, were: Young's modulus 15% high and 31% (9 cases, and 4 with no value); index 31% high and 76% (10 cases, and 7 with no value); dielectric constant κ 4% low and 23% (13 cases, and 1 with no value). Over amorphous materials of all sorts, they were 1% high and 2% for 50 bond lengths, and 1% high and 13% for 53 coordination numbers. The index did no better than predicting no change. No formation energy or thermal conductivity was compared.", "properties": {"Young's modulus": {"bar": "missed, with an error in a change of 31%, against a bar of 22% and 143% for predicting no change", "least_change_taken_as_resolved": "37%"}, "dielectric constant κ": {"bar": "missed, with an error in a change of 23%, against a bar of 15% and 40% for predicting no change", "least_change_taken_as_resolved": "27%"}, "mean bond length": {"bar": "missed, with an error in a change of 2.7% among films, against a bar of 2% and 22% for predicting no change", "least_change_taken_as_resolved": "4%"}, "mean coordination number": {"bar": "missed, with an error in a change of 13% (15% among films), against a bar of 10% and 69% for predicting no change", "least_change_taken_as_resolved": "17%"}}, "failed": {"refractive index": "an error in a change of 76%, against a bar of 3.5% and 18% for predicting no change"}}, "atoms_in_the_cell": {"H": 42, "N": 12, "Si": 77}, "density_g_per_cm3": 2.355, "youngs_modulus_gpa": 106.671, "mean_coordination": 3.865, "mean_bond_length_angstrom": 2.183, "formation_energy_ev_per_atom": 0.067, "pressure_gpa": 6.969, "static_dielectric_constant": 14.027, "refractive_index": 3.606, "bulk_modulus_gpa": 82.107, "shear_modulus_gpa": 41.556, "electronic_dielectric_constant": 10.972, "hse06_gap_between_levels_at_gamma_ev": 1.148, "failures": [], "structure_from_the_learned_potential": {"cubic_cell_side_angstrom": 11.872, "positions_angstrom": {"H": [[0.001, 4.349, 5.837], [8.75, 9.868, 6.033], [3.699, 9.557, 5.188], [11.189, 2.539, 1.379], [8.851, 6.979, 2.876], [2.546, 10.431, 3.949], [0.814, 3.817, 4.276], [8.362, 1.438, 1.852], [6.391, 8.516, 4.953], [3.324, 11.332, 10.892], [10.28, 8.055, 0.388], [5.837, 8.978, 8.834], [2.762, 7.315, 2.928], [4.961, 10.402, 3.893], [11.136, 6.14, 1.11], [2.694, 3.053, 11.52], [2.564, 0.282, 5.19], [0.423, 9.288, 0.383], [1.435, 2.132, 5.436], [11.522, 0.548, 0.739], [5.717, 9.853, 6.689], [10.346, 5.236, 3.398], [9.15, 0.485, 5.661], [2.897, 4.19, 9.523], [8.043, 5.704, 4.425], [10.336, 2.68, 5.253], [7.782, 4.502, 11.188], [9.324, 11.786, 7.609], [2.872, 7.369, 5.332], [1.207, 1.75, 11.235], [9.263, 1.852, 7.651], [0.092, 11.248, 10.59], [3.842, 1.12, 0.426], [6.838, 2.044, 3.247], [5.375, 5.199, 9.706], [0.552, 10.784, 2.655], [1.654, 9.706, 10.812], [6.833, 6.953, 2.49], [4.75, 8.173, 6.533], [0.406, 4.181, 2.163], [7.883, 11.742, 1.586], [9.067, 3.002, 3.281]], "N": [[10.106, 10.569, 0.997], [2.739, 10.121, 1.382], [3.425, 6.202, 7.597], [0.589, 3.62, 9.958], [4.97, 8.574, 2.373], [6.302, 6.411, 7.49], [6.959, 11.517, 5.155], [7.72, 9.25, 1.639], [4.496, 8.962, 11.395], [7.079, 8.829, 4.273], [5.349, 10.916, 0.777], [9.141, 10.672, 3.652]], "Si": [[10.599, 11.079, 7.871], [1.315, 6.742, 10.105], [3.366, 11.291, 8.021], [11.045, 9.1, 1.129], [10.274, 5.412, 0.151], [10.303, 3.11, 0.302], [6.601, 1.939, 11.358], [7.986, 5.611, 0.338], [7.63, 9.275, 11.741], [4.991, 5.809, 4.519], [4.877, 7.379, 10.786], [7.224, 7.255, 10.831], [10.093, 0.033, 4.404], [2.029, 10.996, 2.712], [11.619, 8.168, 3.204], [4.081, 5.905, 0.536], [7.723, 7.438, 7.254], [3.338, 7.228, 9.039], [10.216, 9.43, 9.406], [7.33, 11.621, 8.325], [6.719, 9.488, 7.725], [5.219, 0.731, 0.867], [10.224, 2.261, 3.824], [5.497, 1.462, 3.01], [5.357, 11.667, 4.531], [6.314, 5.045, 8.553], [2.613, 8.774, 5.805], [1.319, 6.53, 2.774], [3.524, 4.075, 4.569], [9.426, 10.625, 11.222], [7.647, 0.814, 6.221], [0.636, 1.524, 6.535], [0.35, 2.949, 2.983], [1.876, 4.168, 10.962], [1.564, 5.189, 4.746], [0.32, 4.849, 8.731], [3.773, 0.477, 6.022], [1.826, 1.05, 8.482], [4.978, 3.79, 0.77], [3.817, 2.943, 2.606], [4.343, 9.591, 1.147], [8.886, 7.551, 9.231], [3.884, 2.774, 6.475], [5.65, 10.271, 11.048], [2.208, 10.754, 11.694], [5.218, 11.725, 9.258], [1.074, 0.783, 0.459], [2.486, 9.185, 8.087], [6.933, 4.322, 1.912], [11.19, 2.452, 10.171], [8.705, 10.612, 1.996], [6.975, 4.702, 4.174], [6.682, 8.407, 2.667], [3.239, 2.853, 8.731], [9.97, 6.632, 3.774], [9.183, 2.332, 9.07], [11.78, 0.347, 9.491], [11.29, 3.529, 6.966], [7.591, 3.117, 5.791], [2.038, 1.476, 2.439], [8.489, 4.498, 9.06], [8.189, 2.627, 1.007], [5.349, 2.141, 9.427], [4.312, 6.983, 2.591], [11.728, 7.465, 6.885], [4.811, 6.697, 6.651], [8.276, 0.58, 10.289], [0.382, 8.515, 8.918], [11.722, 11.26, 5.855], [5.939, 3.112, 7.398], [7.969, 10.17, 4.816], [1.758, 6.035, 0.43], [9.192, 4.432, 6.843], [0.432, 9.076, 5.236], [10.283, 5.811, 9.738], [9.612, 6.62, 6.083], [1.762, 5.84, 7.044]]}}, "structure_relaxed_by_dft": {"cubic_cell_side_angstrom": 11.872, "positions_angstrom": {"H": [[0.05, 4.333, 5.706], [8.71, 9.814, 6.107], [3.747, 9.703, 5.38], [10.671, 2.154, 1.261], [8.837, 6.982, 2.902], [2.726, 10.447, 3.898], [0.679, 3.549, 4.167], [7.731, 1.267, 1.352], [6.382, 8.449, 4.899], [3.461, 11.411, 10.811], [10.488, 7.956, 0.416], [5.842, 8.984, 8.776], [3.173, 8.38, 3.659], [5.035, 10.369, 3.803], [11.084, 5.885, 1.194], [2.894, 3.58, 11.175], [2.645, 0.243, 5.144], [0.609, 9.251, 0.419], [1.547, 2.06, 5.364], [11.635, 0.559, 0.582], [5.837, 9.859, 6.59], [10.318, 5.21, 3.412], [9.238, 0.459, 5.73], [2.873, 4.225, 8.988], [7.899, 5.814, 4.537], [9.745, 2.771, 4.889], [7.738, 4.543, 11.173], [9.333, 11.674, 7.618], [2.887, 7.366, 5.502], [1.452, 1.882, 11.233], [9.235, 1.801, 7.561], [0.181, 11.145, 10.53], [3.607, 0.985, 0.734], [6.734, 2.16, 3.317], [5.449, 5.187, 9.762], [0.653, 10.689, 2.688], [1.789, 9.751, 10.804], [6.948, 6.942, 2.414], [4.798, 8.173, 6.551], [0.207, 3.871, 1.939], [8.273, 0.016, 1.854], [8.818, 2.356, 2.757]], "N": [[10.258, 10.498, 1.015], [2.883, 10.232, 1.336], [3.435, 6.256, 7.715], [0.542, 3.609, 9.929], [5.093, 8.623, 2.279], [6.314, 6.412, 7.512], [7.05, 11.508, 5.038], [7.78, 9.337, 1.635], [4.63, 9.105, 11.375], [7.107, 8.762, 4.257], [5.485, 11.095, 0.715], [9.283, 10.483, 3.737]], "Si": [[10.626, 11.003, 7.895], [1.498, 6.738, 10.38], [3.364, 11.279, 8.038], [11.221, 9.042, 1.142], [10.223, 5.243, 0.17], [10.051, 2.929, 0.16], [5.763, 2.657, 11.455], [7.971, 5.589, 0.391], [7.727, 9.334, 11.732], [4.831, 5.825, 4.527], [4.914, 7.461, 10.902], [7.252, 7.279, 10.935], [10.131, 11.812, 4.433], [2.116, 10.999, 2.691], [11.676, 8.122, 3.253], [3.862, 6.211, 0.73], [7.76, 7.405, 7.301], [3.412, 7.307, 9.159], [10.269, 9.356, 9.453], [7.436, 11.59, 8.301], [6.763, 9.473, 7.691], [5.094, 0.865, 0.896], [10.004, 2.087, 3.595], [5.428, 1.512, 3.051], [5.41, 11.617, 4.487], [6.357, 5.051, 8.581], [2.676, 8.808, 5.867], [1.49, 6.534, 3.069], [3.372, 4.049, 4.665], [9.556, 10.645, 11.229], [7.695, 0.79, 6.154], [0.723, 1.469, 6.446], [0.205, 2.802, 2.966], [1.641, 4.375, 11.027], [1.408, 5.145, 4.974], [0.289, 4.759, 8.625], [3.844, 0.38, 6.011], [1.798, 1.025, 8.462], [4.811, 4.168, 1.083], [3.684, 2.943, 2.717], [4.504, 9.72, 1.131], [8.899, 7.496, 9.296], [3.943, 2.691, 6.426], [5.795, 10.397, 11.015], [2.368, 10.829, 11.635], [5.299, 11.7, 9.175], [1.19, 0.837, 0.372], [2.463, 9.185, 8.155], [6.981, 4.239, 1.945], [11.166, 2.398, 10.103], [8.881, 10.58, 2.064], [6.896, 4.761, 4.199], [6.75, 8.387, 2.61], [3.173, 2.831, 8.606], [9.977, 6.623, 3.771], [9.161, 2.252, 9.001], [11.783, 0.298, 9.496], [11.32, 3.408, 6.897], [7.577, 3.126, 5.786], [1.962, 1.443, 2.435], [8.556, 4.45, 9.007], [7.815, 2.472, 0.518], [5.234, 2.089, 9.339], [3.947, 7.348, 2.876], [11.743, 7.481, 6.923], [4.8, 6.692, 6.683], [8.253, 0.584, 10.366], [0.413, 8.374, 9.01], [11.759, 11.216, 5.891], [5.948, 3.142, 7.411], [8.005, 10.073, 4.831], [1.524, 5.969, 0.75], [9.251, 4.393, 6.785], [0.499, 9.061, 5.264], [10.336, 5.757, 9.762], [9.645, 6.607, 6.094], [1.771, 5.918, 7.161]]}}, "run_times": ["melt and quenches on learned NEPs in LAMMPS, and an anneal on PET-MAD-S 1.6, 6 runs (128 to 132 atoms): 3,412 to 3,638 s each on 4 vCPUs (Intel Xeon).", "r²SCAN+rVV10 relaxation in VASP, 6 runs (128 to 132 atoms): 912 to 2,831 s each on 16 vCPUs (AMD EPYC, Intel Xeon).", "r²SCAN response to a field in VASP, 4 runs (128 to 132 atoms): 1,464 to 3,493 s each on 16 vCPUs (AMD EPYC).", "r²SCAN+rVV10 force constants in VASP, 4 runs (128 to 132 atoms): 523 to 1,881 s each on 16 vCPUs (AMD EPYC, Intel Xeon).", "r²SCAN+rVV10 elastic constants in VASP, 6 runs (128 to 132 atoms): 985 to 2,118 s each on 16 vCPUs (AMD EPYC, Intel Xeon).", "HSE06 levels in VASP, 4 runs (128 to 132 atoms): 97 to 185 s each on 16 vCPUs (AMD EPYC, Intel Xeon).", "r²SCAN optical spectrum in VASP, 4 runs (128 to 132 atoms): 594 to 781 s each on 16 vCPUs (AMD EPYC, Intel Xeon)."]}